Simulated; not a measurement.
{"material": "GdB₂ on AlN(10-10)", "family": "contacts to nitride semiconductors", "design": {"semiconductor": "AlN", "face": "(10-10)", "contact": "GdB2"}, "name": "GdB₂ on AlN(10-10)", "semiconductor": "AlN", "semiconductor_face": "(10-10)", "contact": "GdB2", "contact_structure": "relaxed from COD 1510702", "contact_space_group": "P6/mmm", "spin": "none, so any magnetic order is left out", "terminating_element": null, "segregated_element": null, "method": "Periodic cells of alternating semiconductor and contact, each with two interfaces and its own orientation of the contact, which takes the strain. The learned potential PET-MAD chose each cell's endings and arrangement. Our DFT code then relaxed all but the semiconductor's middle in r²SCAN (PAW, 480 eV). A barrier joins r²SCAN's Fermi level to the bulk's HSE06 band edges through the electrostatic potential in that middle, with spin–orbit coupling in the valence edge. It and the interface energy are means of the cell's two interfaces. The interface energy is against the bulk semiconductor and the strained contact, whose strain energy is the learned potential's, at the chemical potentials given, which are in the middle of any range that is left free, and against the pure element for any added atoms. That with no reservoir has each cell at the potentials that favour it least, of those that the two crystals allow. A relaxation has settled once its forces are under 0.12 eV/Å and the next step promises under 0.03 eV, or once they are under 0.35 eV/Å and two steps have gained under 0.03 eV.", "check_against_measurements": {"summary": "This method failed its comparison with measurements on such contacts. Against published electron barriers of 13 contacts on GaN and AlN, it was 1.16 eV off (root mean square), though studies of n-type and p-type layers differ by more than that among themselves. Within one study, the difference between two contacts was 1.00 eV off, which is worse than the 0.42 eV of predicting none. AlGaN₂, BN, most compounds and interface energies are unchecked. That comparison came before the search was made to favour stoichiometric faces, and a rerun of most of its cases was still worse than predicting none. The calculated gaps of GaN and AlN are 3.15 and 5.61 eV, against a measured 3.43 (Liu et al., MRS Proceedings) and 6.02 (Physical Review B 82, 075208, 2010). So these values are this method's, and aren't known to be a real contact's.", "properties": {}}, "known_limit": "Where our DFT code holds a lanthanide's 4f shell in the core, it uses pslibrary's PAW files with an added f projector. That projector was set by agreement with VASP, so a repeat in VASP isn't wholly independent.", "notes": ["the 4f electrons of Gd are held in the core, as for a trivalent atom", "every interface is clean and at 0 K; the search lets the outer 3 to 4 Å of each crystal mix, which for a reactive metal can take up most or all of the contact, as that may be only 11 Å thick", "the search is short and can miss the lowest arrangement, and the barriers have no image lowering or band bending", "the k-mesh is shifted to leave out the zone's centre, so states at a band's very edge aren't sampled; a negative barrier means that the Fermi level lies in the band, and its size is rough", "VASP supplied the band edges' small steps from the k-mesh to the true extrema, and the spin–orbit shift", "the learned potential was given Y in place of Gd", "in choosing the cells, any more or less N than a stoichiometric face has was priced at whichever end of the semiconductor's range of chemical potentials favours it least"], "electron_barrier_eV": 2.89, "hole_barrier_eV": 2.72, "hse06_band_gap_eV": 5.61, "interface_energy_J_per_m2": 1.81, "interface_energy_with_no_reservoir_J_per_m2": 1.88, "values_are": "means over the cells", "cells_without_a_result": 0, "barrier_standard_error_eV": 0.22, "barrier_standard_error_is": "from these cells' scatter", "chemical_potentials_against_the_elements_eV": {"Al": -1.63, "N": -1.63, "Gd": -0.86, "B": -0.43}, "cells": [{"contact_face": "(10-11)", "contact_strains_percent": [2.0, -6.2], "area_angstrom2": 61.8, "formula": "Al72B48Gd24N72", "electron_barrier_eV": 3.07, "hole_barrier_eV": 2.54, "interface_energy_J_per_m2": 1.35, "k_mesh": [4, 4, 1], "largest_force_eV_per_angstrom": 0.085, "relaxation_settled": true, "thickest_mixed_layer_angstrom": 0.0, "contact_atoms": 72, "contact_atoms_over_3.6_angstrom_from_the_semiconductors": 48, "structure_from_the_learned_potential": {"lattice_angstrom": [[6.212, 0.0, 0.0], [0.0, 9.947, 0.0], [-3.09, -2.497, 38.813]], "species": ["B", "B", "B", "B", "Gd", "Gd", "Gd", "Gd", "B", "B", "B", "B", "B", "B", "B", "B", "Gd", "Gd", "B", "B", "Gd", "Gd", "B", "B", "N", "N", "Al", "Al", "Al", "Al", "N", "N", "N", "N", "Al", "Al", "N", "N", "Al", "Al", "Al", "Al", "Al", "Al", "N", "N", "N", "N", "N", "N", "N", "N", "Al", "Al", "Al", "Al", "Al", "N", "Al", "N", "Al", "N", "Al", "N", "Al", "N", "Al", "N", "Al", "N", "Al", "N", "Al", "N", "Al", "N", "Al", "N", "Al", "N", "Al", "N", "Al", "N", "Al", "N", "Al", "N", "Al", "N", "Al", "N", "Al", "N", "Al", "N", "Al", "N", "Al", "N", "Al", "N", "Al", "N", "Al", "N", "Al", "N", "Al", "N", "Al", "N", "Al", "N", "Al", "N", "Al", "N", "Al", "N", "Al", "N", "Al", "N", "Al", "N", "Al", "N", "Al", "N", "Al", "N", "Al", "N", "Al", "N", "Al", "Al", "Al", "Al", "N", "N", "N", "N", "N", "N", "N", "Al", "N", "Al", "Al", "Al", "Al", "Al", "N", "N", "Al", "Al", "N", "N", "N", "N", "Al", "Al", "Al", "Al", "N", "N", "B", "B", "Gd", "Gd", "B", "B", "Gd", "Gd", "B", "B", "B", "B", "B", "B", "B", "B", "Gd", "Gd", "Gd", "Gd", "B", "B", "B", "B", "B", "B", "B", "B", "Gd", "Gd", "Gd", "Gd", "B", "B", "B", "B", "B", "B", "B", "B", "Gd", "Gd", "Gd", "Gd", "B", "B", "B", "B"], "cartesian_positions_angstrom": [[-0.001, 2.756, -16.318], [3.105, 2.756, -16.318], [1.552, 7.75, -16.229], [4.658, 7.75, -16.229], [-0.001, 5.577, -15.884], [3.105, 5.577, -15.884], [1.553, 0.575, -15.841], [4.658, 0.575, -15.841], [4.658, 3.211, -15.754], [1.552, 3.211, -15.754], [3.105, 8.202, -15.703], [-0.001, 8.202, -15.703], [1.553, 5.112, -13.604], [4.658, 5.112, -13.604], [3.109, 0.18, -13.534], [0.003, 0.18, -13.534], [0.001, 2.82, -13.454], [3.107, 2.82, -13.454], [3.106, 5.465, -13.362], [-0.0, 5.465, -13.362], [1.554, 7.75, -13.291], [4.66, 7.75, -13.291], [1.556, 0.521, -13.279], [4.662, 0.521, -13.279], [3.104, 8.043, -11.298], [-0.002, 8.043, -11.298], [-0.003, 9.946, -11.257], [3.103, 9.946, -11.257], [3.104, 4.99, -11.195], [-0.002, 4.99, -11.195], [-0.002, 3.111, -11.182], [3.104, 3.111, -11.182], [1.55, 0.583, -10.34], [4.656, 0.583, -10.34], [4.657, 2.503, -10.326], [1.551, 2.503, -10.326], [4.657, 5.592, -10.314], [1.551, 5.592, -10.314], [1.551, 7.477, -10.295], [4.657, 7.477, -10.295], [4.658, 9.965, -8.516], [1.552, 9.965, -8.516], [4.658, 4.975, -8.509], [1.552, 4.975, -8.509], [1.552, 8.066, -8.525], [4.658, 8.066, -8.525], [1.552, 3.078, -8.519], [4.658, 3.078, -8.519], [3.104, 0.598, -7.629], [-0.002, 0.599, -7.628], [-0.001, 5.575, -7.624], [3.105, 5.575, -7.624], [3.105, 2.498, -7.62], [6.211, 2.499, -7.62], [3.105, 7.472, -7.615], [-0.001, 7.472, -7.615], [3.106, 0.016, -5.825], [3.106, 8.063, -5.833], [3.106, 4.985, -5.822], [3.106, 3.088, -5.831], [6.212, 0.016, -5.825], [6.212, 8.063, -5.833], [6.212, 4.985, -5.822], [6.212, 3.088, -5.831], [1.553, 7.475, -4.931], [1.553, 5.576, -4.931], [1.553, 2.501, -4.931], [1.553, 0.602, -4.931], [4.659, 7.475, -4.931], [4.659, 5.576, -4.931], [4.659, 2.501, -4.931], [4.659, 0.602, -4.931], [4.659, 0.014, -3.138], [4.659, 8.062, -3.138], [4.659, 4.988, -3.138], [4.659, 3.089, -3.138], [1.553, 0.014, -3.138], [1.553, 8.062, -3.138], [1.553, 4.988, -3.138], [1.553, 3.089, -3.138], [3.106, 7.475, -2.242], [3.106, 5.576, -2.242], [3.106, 2.501, -2.242], [3.106, 0.602, -2.242], [6.212, 7.475, -2.242], [6.212, 5.576, -2.242], [6.212, 2.501, -2.242], [6.212, 0.602, -2.242], [6.212, 0.014, -0.448], [6.212, 8.062, -0.448], [6.212, 4.988, -0.448], [6.212, 3.089, -0.448], [3.106, 0.014, -0.448], [3.106, 8.062, -0.448], [3.106, 4.988, -0.448], [3.106, 3.089, -0.448], [4.659, 7.475, 0.448], [4.659, 5.576, 0.448], [4.659, 2.501, 0.448], [4.659, 0.602, 0.448], [1.553, 7.475, 0.448], [1.553, 5.576, 0.448], [1.553, 2.501, 0.448], [1.553, 0.602, 0.448], [1.553, 0.014, 2.242], [1.553, 8.062, 2.242], [1.553, 4.988, 2.242], [1.553, 3.089, 2.242], [4.659, 0.014, 2.242], [4.659, 8.062, 2.242], [4.659, 4.988, 2.242], [4.659, 3.089, 2.242], [6.212, 7.475, 3.138], [6.212, 5.576, 3.138], [6.212, 2.501, 3.138], [6.212, 0.602, 3.138], [3.106, 7.475, 3.138], [3.106, 5.576, 3.138], [3.106, 2.501, 3.138], [3.106, 0.602, 3.138], [3.106, 0.014, 4.931], [3.106, 8.062, 4.931], [3.106, 4.988, 4.931], [3.106, 3.089, 4.931], [6.212, 0.014, 4.931], [6.212, 8.062, 4.931], [6.212, 4.988, 4.931], [6.212, 3.089, 4.931], [1.553, 7.475, 5.822], [1.553, 5.576, 5.836], [1.553, 2.5, 5.824], [1.553, 0.603, 5.831], [4.659, 7.475, 5.822], [4.659, 5.576, 5.836], [4.659, 2.5, 5.824], [4.659, 0.603, 5.831], [1.554, 4.987, 7.62], [4.66, 4.987, 7.62], [1.554, 9.963, 7.619], [4.66, 9.963, 7.619], [1.554, 8.062, 7.622], [4.66, 8.062, 7.622], [4.66, 3.091, 7.627], [1.554, 3.091, 7.628], [0.001, 0.596, 8.519], [3.107, 0.596, 8.52], [0.001, 5.582, 8.531], [3.108, 7.483, 8.507], [3.107, 5.582, 8.531], [0.002, 7.483, 8.507], [0.001, 2.491, 8.513], [3.107, 2.491, 8.513], [0.002, 4.986, 10.304], [3.108, 4.986, 10.304], [3.109, 8.056, 10.316], [0.003, 8.056, 10.316], [0.003, 9.97, 10.324], [3.108, 9.97, 10.324], [3.107, 3.102, 10.326], [0.002, 3.102, 10.326], [1.555, 0.624, 11.186], [4.661, 0.624, 11.186], [1.556, 7.475, 11.199], [4.662, 7.475, 11.199], [1.555, 2.499, 11.222], [4.661, 2.499, 11.222], [4.661, 5.558, 11.296], [1.555, 5.558, 11.296], [0.015, 2.725, 13.292], [3.121, 2.725, 13.292], [0.012, 5.409, 13.314], [3.118, 5.409, 13.314], [1.569, 7.734, 13.373], [4.675, 7.734, 13.373], [4.673, 0.388, 13.471], [1.567, 0.388, 13.471], [1.567, 3.062, 13.508], [4.673, 3.062, 13.508], [3.122, 8.062, 13.591], [0.016, 8.062, 13.591], [4.673, 5.002, 15.725], [1.567, 5.002, 15.725], [3.121, 0.053, 15.776], [0.015, 0.053, 15.776], [0.015, 2.667, 15.853], [3.121, 2.667, 15.853], [4.674, 7.614, 15.896], [1.568, 7.614, 15.896], [3.12, 5.443, 16.248], [0.014, 5.443, 16.248], [1.567, 0.499, 16.34], [4.673, 0.499, 16.34], [3.122, 6.715, 17.926], [0.016, 6.715, 17.926], [4.675, 1.736, 17.897], [1.569, 1.736, 17.897], [0.015, 9.432, 18.286], [3.121, 9.432, 18.286], [1.568, 4.466, 18.257], [4.674, 4.466, 18.257], [4.674, 7.241, 18.621], [1.568, 7.241, 18.621], [0.015, 2.282, 18.597], [3.121, 2.282, 18.597], [4.675, 8.425, 20.235], [1.569, 8.425, 20.235], [0.016, 3.465, 20.21], [3.122, 3.465, 20.21], [1.568, 1.271, 20.541], [4.674, 1.271, 20.541], [3.121, 6.236, 20.571], [0.015, 6.236, 20.571], [0.016, 8.973, 20.936], [3.122, 8.973, 20.936], [1.569, 3.993, 20.907], [4.675, 3.993, 20.907]]}, "structure_relaxed_in_r2scan": {"lattice_angstrom": [[6.212, 0.0, 0.0], [0.0, 9.947, 0.0], [-3.095, -2.384, 39.053]], "species": ["B", "B", "B", "B", "Gd", "Gd", "Gd", "Gd", "B", "B", "B", "B", "B", "B", "B", "B", "Gd", "Gd", "B", "B", "Gd", "Gd", "B", "B", "N", "N", "Al", "Al", "Al", "Al", "N", "N", "N", "N", "Al", "Al", "N", "N", "Al", "Al", "Al", "Al", "Al", "Al", "N", "N", "N", "N", "N", "N", "N", "N", "Al", "Al", "Al", "Al", "Al", "N", "Al", "N", "Al", "N", "Al", "N", "Al", "N", "Al", "N", "Al", "N", "Al", "N", "Al", "N", "Al", "N", "Al", "N", "Al", "N", "Al", "N", "Al", "N", "Al", "N", "Al", "N", "Al", "N", "Al", "N", "Al", "N", "Al", "N", "Al", "N", "Al", "N", "Al", "N", "Al", "N", "Al", "N", "Al", "N", "Al", "N", "Al", "N", "Al", "N", "Al", "N", "Al", "N", "Al", "N", "Al", "N", "Al", "N", "Al", "N", "Al", "N", "Al", "N", "Al", "N", "Al", "N", "Al", "N", "Al", "Al", "Al", "Al", "N", "N", "N", "N", "N", "N", "N", "Al", "N", "Al", "Al", "Al", "Al", "Al", "N", "N", "Al", "Al", "N", "N", "N", "N", "Al", "Al", "Al", "Al", "N", "N", "B", "B", "Gd", "Gd", "B", "B", "Gd", "Gd", "B", "B", "B", "B", "B", "B", "B", "B", "Gd", "Gd", "Gd", "Gd", "B", "B", "B", "B", "B", "B", "B", "B", "Gd", "Gd", "Gd", "Gd", "B", "B", "B", "B", "B", "B", "B", "B", "Gd", "Gd", "Gd", "Gd", "B", "B", "B", "B"], "cartesian_positions_angstrom": [[-0.001, 2.601, -16.458], [3.105, 2.601, -16.458], [1.552, 7.612, -16.375], [4.658, 7.612, -16.375], [-0.001, 5.436, -15.953], [3.105, 5.436, -15.953], [1.552, 0.439, -15.928], [4.658, 0.439, -15.928], [4.658, 3.056, -15.867], [1.552, 3.056, -15.867], [3.105, 8.068, -15.812], [-0.001, 8.068, -15.812], [1.553, 5.162, -13.566], [4.659, 5.162, -13.567], [3.105, 0.212, -13.521], [-0.001, 0.212, -13.521], [-0.001, 2.847, -13.551], [3.105, 2.847, -13.551], [3.106, 5.51, -13.352], [-0.0, 5.51, -13.352], [1.552, 7.801, -13.364], [4.658, 7.801, -13.364], [1.552, 0.609, -13.333], [4.658, 0.609, -13.333], [3.106, 8.072, -11.278], [-0.0, 8.072, -11.278], [-0.0, 9.961, -11.21], [3.106, 9.962, -11.21], [3.106, 4.983, -11.174], [-0.0, 4.983, -11.174], [-0.0, 3.116, -11.186], [3.106, 3.116, -11.186], [1.553, 0.607, -10.321], [4.659, 0.607, -10.321], [4.659, 2.522, -10.343], [1.553, 2.522, -10.343], [4.659, 5.607, -10.301], [1.553, 5.607, -10.301], [1.553, 7.491, -10.307], [4.659, 7.491, -10.307], [4.659, 9.974, -8.515], [1.553, 9.974, -8.515], [4.659, 4.983, -8.512], [1.553, 4.983, -8.512], [1.553, 8.076, -8.524], [4.659, 8.076, -8.524], [1.553, 3.089, -8.52], [4.659, 3.089, -8.52], [3.106, 0.607, -7.624], [-0.0, 0.607, -7.624], [-0.0, 5.581, -7.621], [3.106, 5.581, -7.621], [3.106, 2.508, -7.628], [6.212, 2.508, -7.628], [3.106, 7.478, -7.622], [-0.0, 7.478, -7.622], [3.106, 0.017, -5.828], [3.106, 8.065, -5.832], [3.106, 4.986, -5.826], [3.106, 3.089, -5.83], [6.212, 0.017, -5.828], [6.212, 8.065, -5.832], [6.212, 4.986, -5.826], [6.212, 3.089, -5.83], [1.553, 7.475, -4.931], [1.553, 5.576, -4.931], [1.553, 2.501, -4.931], [1.553, 0.602, -4.931], [4.659, 7.475, -4.931], [4.659, 5.576, -4.931], [4.659, 2.501, -4.931], [4.659, 0.602, -4.931], [4.659, 0.014, -3.138], [4.659, 8.062, -3.138], [4.659, 4.988, -3.138], [4.659, 3.089, -3.138], [1.553, 0.014, -3.138], [1.553, 8.062, -3.138], [1.553, 4.988, -3.138], [1.553, 3.089, -3.138], [3.106, 7.475, -2.242], [3.106, 5.576, -2.242], [3.106, 2.501, -2.242], [3.106, 0.602, -2.242], [6.212, 7.475, -2.242], [6.212, 5.576, -2.242], [6.212, 2.501, -2.242], [6.212, 0.602, -2.242], [6.212, 0.014, -0.448], [6.212, 8.062, -0.448], [6.212, 4.988, -0.448], [6.212, 3.089, -0.448], [3.106, 0.014, -0.448], [3.106, 8.062, -0.448], [3.106, 4.988, -0.448], [3.106, 3.089, -0.448], [4.659, 7.475, 0.448], [4.659, 5.576, 0.448], [4.659, 2.501, 0.448], [4.659, 0.602, 0.448], [1.553, 7.475, 0.448], [1.553, 5.576, 0.448], [1.553, 2.501, 0.448], [1.553, 0.602, 0.448], [1.553, 0.014, 2.242], [1.553, 8.062, 2.242], [1.553, 4.988, 2.242], [1.553, 3.089, 2.242], [4.659, 0.014, 2.242], [4.659, 8.062, 2.242], [4.659, 4.988, 2.242], [4.659, 3.089, 2.242], [6.212, 7.475, 3.138], [6.212, 5.576, 3.138], [6.212, 2.501, 3.138], [6.212, 0.602, 3.138], [3.106, 7.475, 3.138], [3.106, 5.576, 3.138], [3.106, 2.501, 3.138], [3.106, 0.602, 3.138], [3.106, 0.014, 4.931], [3.106, 8.062, 4.931], [3.106, 4.988, 4.931], [3.106, 3.089, 4.931], [6.212, 0.014, 4.931], [6.212, 8.062, 4.931], [6.212, 4.988, 4.931], [6.212, 3.089, 4.931], [1.553, 7.472, 5.825], [1.553, 5.572, 5.833], [1.553, 2.496, 5.827], [1.553, 0.599, 5.829], [4.659, 7.472, 5.825], [4.659, 5.572, 5.833], [4.659, 2.496, 5.827], [4.659, 0.599, 5.829], [1.554, 4.975, 7.623], [4.66, 4.975, 7.623], [1.554, 9.952, 7.625], [4.66, 9.952, 7.625], [1.554, 8.051, 7.617], [4.66, 8.051, 7.617], [4.66, 3.078, 7.625], [1.554, 3.078, 7.625], [0.001, 0.582, 8.518], [3.107, 0.582, 8.518], [0.001, 5.566, 8.526], [3.107, 7.465, 8.505], [3.107, 5.566, 8.526], [0.001, 7.465, 8.505], [0.001, 2.473, 8.514], [3.107, 2.473, 8.514], [0.001, 4.964, 10.311], [3.107, 4.964, 10.311], [3.108, 8.037, 10.302], [0.002, 8.037, 10.302], [0.002, 9.949, 10.338], [3.108, 9.949, 10.338], [3.107, 3.082, 10.31], [0.001, 3.082, 10.31], [1.555, 0.589, 11.192], [4.661, 0.589, 11.192], [1.555, 7.436, 11.174], [4.661, 7.436, 11.174], [1.554, 2.451, 11.196], [4.66, 2.451, 11.196], [4.66, 5.536, 11.277], [1.554, 5.536, 11.277], [0.009, 2.668, 13.3], [3.115, 2.668, 13.3], [0.009, 5.383, 13.383], [3.115, 5.383, 13.383], [1.562, 7.717, 13.362], [4.668, 7.717, 13.362], [4.667, 0.385, 13.561], [1.562, 0.385, 13.561], [1.561, 3.048, 13.489], [4.667, 3.048, 13.489], [3.115, 8.043, 13.549], [0.01, 8.043, 13.549], [4.668, 5.148, 15.811], [1.562, 5.148, 15.811], [3.116, 0.213, 15.864], [0.01, 0.213, 15.864], [0.01, 2.828, 15.903], [3.116, 2.828, 15.903], [4.668, 7.772, 15.952], [1.563, 7.772, 15.952], [3.116, 5.608, 16.399], [0.01, 5.608, 16.399], [1.563, 0.672, 16.468], [4.669, 0.672, 16.468], [3.116, 6.814, 17.997], [0.01, 6.814, 17.997], [4.669, 1.838, 17.993], [1.563, 1.838, 17.993], [0.01, 9.502, 18.393], [3.116, 9.502, 18.394], [1.563, 4.534, 18.37], [4.669, 4.534, 18.37], [4.669, 7.297, 18.714], [1.563, 7.297, 18.714], [0.01, 2.34, 18.705], [3.116, 2.34, 18.705], [4.669, 8.475, 20.349], [1.563, 8.475, 20.349], [0.01, 3.522, 20.341], [3.116, 3.522, 20.341], [1.563, 1.315, 20.654], [4.669, 1.315, 20.654], [3.116, 6.282, 20.683], [0.01, 6.282, 20.683], [0.01, 8.981, 21.054], [3.116, 8.981, 21.054], [1.563, 3.997, 21.055], [4.669, 3.997, 21.055]]}}, {"contact_face": "(10-11)", "contact_strains_percent": [1.5, -5.8], "area_angstrom2": 61.8, "formula": "Al72B48Gd24N72", "electron_barrier_eV": 2.45, "hole_barrier_eV": 3.16, "interface_energy_J_per_m2": 1.94, "rough_electron_barriers_at_the_semiconductors_upper_and_lower_faces_from_the_field_in_its_middle_eV": [2.32, 2.58], "k_mesh": [6, 2, 1], "largest_force_eV_per_angstrom": 0.087, "relaxation_settled": true, "thickest_mixed_layer_angstrom": 0.0, "contact_atoms": 72, "contact_atoms_over_3.6_angstrom_from_the_semiconductors": 50, "structure_from_the_learned_potential": {"lattice_angstrom": [[0.0, 4.974, 0.0], [-12.424, 0.0, 0.0], [1.871, -2.089, 38.792]], "species": ["B", "B", "B", "Gd", "B", "Gd", "Gd", "B", "Gd", "B", "B", "B", "B", "B", "B", "B", "B", "B", "B", "B", "B", "Gd", "Gd", "Gd", "Gd", "Al", "N", "N", "Al", "Al", "Al", "N", "N", "N", "N", "N", "Al", "N", "Al", "Al", "Al", "Al", "N", "Al", "Al", "Al", "N", "N", "N", "N", "N", "N", "N", "Al", "Al", "Al", "Al", "Al", "N", "Al", "N", "Al", "N", "Al", "N", "Al", "N", "Al", "N", "Al", "N", "Al", "N", "Al", "N", "Al", "N", "Al", "N", "Al", "N", "Al", "N", "Al", "N", "Al", "N", "Al", "N", "Al", "N", "Al", "N", "Al", "N", "Al", "N", "Al", "N", "Al", "N", "Al", "N", "Al", "N", "Al", "N", "Al", "N", "Al", "N", "Al", "N", "Al", "N", "Al", "N", "Al", "N", "Al", "N", "Al", "N", "Al", "N", "Al", "N", "Al", "N", "Al", "N", "Al", "N", "Al", "N", "Al", "N", "Al", "Al", "Al", "Al", "N", "N", "N", "N", "N", "N", "Al", "N", "Al", "Al", "N", "Al", "Al", "Al", "Al", "N", "N", "N", "Al", "N", "Al", "N", "Al", "N", "N", "N", "Al", "Al", "Gd", "Gd", "Gd", "B", "Gd", "B", "B", "B", "B", "B", "B", "B", "B", "B", "B", "Gd", "Gd", "Gd", "Gd", "B", "B", "B", "B", "B", "B", "B", "B", "Gd", "Gd", "Gd", "Gd", "B", "B", "B", "B", "B", "B", "B", "B", "Gd", "Gd", "Gd", "Gd", "B", "B", "B", "B"], "cartesian_positions_angstrom": [[-0.51, 1.03, -16.587], [-10.068, 2.098, -16.514], [-7.074, 3.174, -16.412], [-9.262, 4.538, -16.066], [-4.066, 3.734, -15.794], [-2.894, 1.401, -15.954], [-6.086, 0.68, -15.972], [-11.341, 1.041, -15.906], [-12.484, 3.525, -15.901], [-5.541, 3.17, -15.725], [-8.415, 2.102, -15.696], [-2.761, 3.923, -14.84], [-0.31, 1.11, -14.84], [-11.09, 0.208, -14.324], [-8.108, 1.04, -14.208], [-1.709, 4.878, -14.019], [-9.52, 0.241, -13.555], [-3.352, 0.274, -13.514], [-5.042, 0.356, -13.462], [-0.138, 5.007, -13.441], [-6.529, 0.871, -13.469], [-7.479, 3.471, -13.463], [-4.547, 2.777, -13.178], [-10.567, 2.606, -13.269], [-1.45, 2.383, -12.922], [-9.354, 4.96, -11.34], [-6.178, 3.144, -11.301], [-9.341, 3.031, -11.284], [-12.416, 4.904, -11.252], [-3.134, 4.962, -11.244], [-6.178, 0.09, -11.252], [-3.087, 3.052, -11.204], [-12.427, 2.992, -11.185], [-7.778, 0.589, -10.404], [-1.566, 0.58, -10.364], [-10.878, 0.551, -10.356], [-7.769, 2.493, -10.387], [-4.648, 0.624, -10.313], [-4.668, 2.52, -10.257], [-10.859, 2.446, -10.27], [-1.554, 2.476, -10.171], [-7.771, 4.977, -8.568], [-7.763, 3.074, -8.582], [-10.864, 4.963, -8.53], [-1.556, 4.985, -8.502], [-4.666, 4.994, -8.499], [-4.662, 3.098, -8.501], [-10.867, 3.066, -8.514], [-1.554, 3.092, -8.457], [-12.42, 0.594, -7.638], [-9.313, 0.589, -7.65], [-6.229, 0.601, -7.644], [-3.108, 0.606, -7.624], [-6.233, 2.5, -7.624], [-9.3, 2.489, -7.63], [-3.12, 2.5, -7.582], [-12.406, 2.49, -7.588], [-6.217, 0.015, -5.828], [-6.215, 3.088, -5.843], [-3.106, 0.015, -5.812], [-3.108, 3.093, -5.821], [0.002, 0.012, -5.819], [0.002, 3.089, -5.825], [-9.314, 0.012, -5.832], [-9.314, 3.084, -5.846], [-7.765, 2.501, -4.931], [-7.765, 0.602, -4.931], [-4.659, 2.501, -4.931], [-4.659, 0.602, -4.931], [-1.553, 2.501, -4.931], [-1.553, 0.602, -4.931], [-10.871, 2.501, -4.931], [-10.871, 0.602, -4.931], [-4.659, 0.014, -3.138], [-4.659, 3.089, -3.138], [-1.553, 0.014, -3.138], [-1.553, 3.089, -3.138], [-10.871, 0.014, -3.138], [-10.871, 3.089, -3.138], [-7.765, 0.014, -3.138], [-7.765, 3.089, -3.138], [-6.212, 2.501, -2.242], [-6.212, 0.602, -2.242], [-3.106, 2.501, -2.242], [-3.106, 0.602, -2.242], [0.0, 2.501, -2.242], [0.0, 0.602, -2.242], [-9.318, 2.501, -2.242], [-9.318, 0.602, -2.242], [-3.106, 0.014, -0.448], [-3.106, 3.089, -0.448], [0.0, 0.014, -0.448], [0.0, 3.089, -0.448], [-9.318, 0.014, -0.448], [-9.318, 3.089, -0.448], [-6.212, 0.014, -0.448], [-6.212, 3.089, -0.448], [-4.659, 2.501, 0.448], [-4.659, 0.602, 0.448], [-1.553, 2.501, 0.448], [-1.553, 0.602, 0.448], [-10.871, 2.501, 0.448], [-10.871, 0.602, 0.448], [-7.765, 2.501, 0.448], [-7.765, 0.602, 0.448], [-1.553, 0.014, 2.242], [-1.553, 3.089, 2.242], [-10.871, 0.014, 2.242], [-10.871, 3.089, 2.242], [-7.765, 0.014, 2.242], [-7.765, 3.089, 2.242], [-4.659, 0.014, 2.242], [-4.659, 3.089, 2.242], [-3.106, 2.501, 3.138], [-3.106, 0.602, 3.138], [0.0, 2.501, 3.138], [0.0, 0.602, 3.138], [-9.318, 2.501, 3.138], [-9.318, 0.602, 3.138], [-6.212, 2.501, 3.138], [-6.212, 0.602, 3.138], [0.0, 0.014, 4.931], [0.0, 3.089, 4.931], [-9.318, 0.014, 4.931], [-9.318, 3.089, 4.931], [-6.212, 0.014, 4.931], [-6.212, 3.089, 4.931], [-3.106, 0.014, 4.931], [-3.106, 3.089, 4.931], [-1.558, 2.5, 5.81], [-1.555, 0.604, 5.83], [-10.866, 2.498, 5.818], [-10.868, 0.6, 5.838], [-7.764, 2.502, 5.826], [-7.77, 0.602, 5.844], [-4.657, 2.503, 5.821], [-4.656, 0.606, 5.831], [-1.578, 4.982, 7.595], [-4.649, 4.993, 7.606], [-10.858, 4.972, 7.604], [-7.762, 4.987, 7.624], [-1.558, 3.087, 7.621], [-4.651, 3.096, 7.63], [-7.77, 3.087, 7.651], [-10.858, 3.074, 7.651], [-0.004, 0.588, 8.478], [-6.2, 0.614, 8.494], [-0.015, 2.477, 8.469], [-3.105, 0.606, 8.535], [-3.106, 2.504, 8.526], [-6.199, 2.508, 8.52], [-9.331, 0.578, 8.561], [-9.302, 2.476, 8.536], [-0.046, 4.938, 10.195], [-6.184, 5.008, 10.258], [-3.12, 5.011, 10.331], [-3.08, 3.114, 10.341], [-0.009, 3.056, 10.317], [-6.208, 3.109, 10.332], [-9.294, 4.948, 10.344], [-9.318, 3.03, 10.444], [-10.906, 2.348, 11.09], [-7.736, 0.511, 11.191], [-1.553, 2.51, 11.245], [-10.944, 0.488, 11.252], [-1.532, 0.598, 11.213], [-4.667, 0.695, 11.255], [-4.67, 2.615, 11.251], [-7.696, 2.395, 11.299], [-12.452, 0.394, 13.007], [-6.462, 5.042, 13.208], [-3.36, 1.078, 13.299], [-4.308, 3.377, 13.366], [-9.515, 3.955, 13.421], [-7.383, 2.537, 13.441], [-1.277, 2.784, 13.634], [-2.735, 3.557, 13.947], [-5.658, 2.531, 13.992], [-8.522, 1.484, 14.151], [-12.151, 2.934, 14.31], [-8.271, 0.328, 15.412], [-5.229, 1.468, 15.432], [-11.388, 3.996, 15.438], [-2.151, 2.681, 15.393], [-1.266, 0.279, 15.782], [-10.521, 1.599, 15.782], [-4.379, 4.034, 15.809], [-7.415, 2.886, 15.904], [-0.356, 2.826, 16.191], [-9.704, 4.095, 16.175], [-3.509, 1.549, 16.171], [-6.568, 0.396, 16.209], [-12.393, 1.825, 17.704], [-9.322, 3.087, 17.706], [-3.089, 0.561, 17.717], [-6.192, 4.326, 17.75], [-2.231, 3.082, 18.036], [-11.56, 4.364, 18.11], [-5.321, 1.861, 18.128], [-8.448, 0.647, 18.11], [-1.382, 0.658, 18.479], [-10.713, 1.929, 18.493], [-4.469, 4.401, 18.517], [-7.568, 3.178, 18.523], [-1.022, 4.59, 20.005], [-10.316, 0.938, 20.016], [-4.058, 3.398, 20.015], [-7.197, 2.158, 20.029], [-3.215, 0.953, 20.495], [-0.172, 2.135, 20.445], [-6.334, 4.664, 20.431], [-9.432, 3.445, 20.355], [-2.38, 3.544, 20.579], [-11.66, 4.744, 20.813], [-5.512, 2.202, 20.814], [-8.609, 1.015, 20.804]]}, "structure_relaxed_in_r2scan": {"lattice_angstrom": [[0.0, 4.974, 0.0], [-12.424, 0.0, 0.0], [1.836, -2.014, 38.95]], "species": ["B", "B", "B", "Gd", "B", "Gd", "Gd", "B", "Gd", "B", "B", "B", "B", "B", "B", "B", "B", "B", "B", "B", "B", "Gd", "Gd", "Gd", "Gd", "Al", "N", "N", "Al", "Al", "Al", "N", "N", "N", "N", "N", "Al", "N", "Al", "Al", "Al", "Al", "N", "Al", "Al", "Al", "N", "N", "N", "N", "N", "N", "N", "Al", "Al", "Al", "Al", "Al", "N", "Al", "N", "Al", "N", "Al", "N", "Al", "N", "Al", "N", "Al", "N", "Al", "N", "Al", "N", "Al", "N", "Al", "N", "Al", "N", "Al", "N", "Al", "N", "Al", "N", "Al", "N", "Al", "N", "Al", "N", "Al", "N", "Al", "N", "Al", "N", "Al", "N", "Al", "N", "Al", "N", "Al", "N", "Al", "N", "Al", "N", "Al", "N", "Al", "N", "Al", "N", "Al", "N", "Al", "N", "Al", "N", "Al", "N", "Al", "N", "Al", "N", "Al", "N", "Al", "N", "Al", "N", "Al", "N", "Al", "Al", "Al", "Al", "N", "N", "N", "N", "N", "N", "Al", "N", "Al", "Al", "N", "Al", "Al", "Al", "Al", "N", "N", "N", "Al", "N", "Al", "N", "Al", "N", "N", "N", "Al", "Al", "Gd", "Gd", "Gd", "B", "Gd", "B", "B", "B", "B", "B", "B", "B", "B", "B", "B", "Gd", "Gd", "Gd", "Gd", "B", "B", "B", "B", "B", "B", "B", "B", "Gd", "Gd", "Gd", "Gd", "B", "B", "B", "B", "B", "B", "B", "B", "Gd", "Gd", "Gd", "Gd", "B", "B", "B", "B"], "cartesian_positions_angstrom": [[-0.525, 1.007, -16.624], [-10.079, 2.067, -16.514], [-7.074, 3.128, -16.447], [-9.266, 4.512, -16.069], [-4.055, 3.708, -15.848], [-2.937, 1.322, -16.004], [-6.095, 0.633, -15.975], [-11.357, 1.035, -15.926], [-12.509, 3.497, -15.94], [-5.527, 3.125, -15.775], [-8.407, 2.049, -15.725], [-2.739, 3.882, -14.885], [-0.335, 1.054, -14.88], [-11.101, 0.096, -14.352], [-8.089, 0.98, -14.22], [-1.721, 4.891, -14.078], [-9.502, 0.146, -13.586], [-3.315, 0.381, -13.454], [-4.978, 0.42, -13.535], [-0.152, 4.956, -13.476], [-6.504, 0.817, -13.433], [-7.475, 3.423, -13.472], [-4.554, 2.856, -13.246], [-10.534, 2.499, -13.43], [-1.446, 2.382, -12.939], [-9.35, 4.946, -11.334], [-6.179, 3.162, -11.257], [-9.325, 3.037, -11.277], [-12.417, 4.91, -11.253], [-3.13, 4.985, -11.227], [-6.197, 0.1, -11.24], [-3.086, 3.088, -11.161], [-12.433, 3.025, -11.147], [-7.79, 0.605, -10.368], [-1.556, 0.616, -10.346], [-10.875, 0.565, -10.355], [-7.767, 2.503, -10.383], [-4.658, 0.648, -10.297], [-4.668, 2.542, -10.266], [-10.851, 2.465, -10.307], [-1.554, 2.508, -10.172], [-7.773, 4.985, -8.569], [-7.763, 3.084, -8.556], [-10.863, 4.971, -8.55], [-1.553, 4.999, -8.519], [-4.668, 5.007, -8.513], [-4.662, 3.112, -8.485], [-10.861, 3.074, -8.516], [-1.554, 3.107, -8.437], [-12.416, 0.602, -7.635], [-9.317, 0.596, -7.642], [-6.228, 0.609, -7.634], [-3.105, 0.614, -7.62], [-6.231, 2.509, -7.627], [-9.303, 2.496, -7.636], [-3.122, 2.509, -7.588], [-12.4, 2.5, -7.601], [-6.217, 0.018, -5.837], [-6.215, 3.092, -5.829], [-3.106, 0.018, -5.824], [-3.108, 3.096, -5.809], [0.003, 0.015, -5.833], [0.004, 3.091, -5.817], [-9.316, 0.014, -5.843], [-9.315, 3.087, -5.834], [-7.765, 2.501, -4.931], [-7.765, 0.602, -4.931], [-4.659, 2.501, -4.931], [-4.659, 0.602, -4.931], [-1.553, 2.501, -4.931], [-1.553, 0.602, -4.931], [-10.871, 2.501, -4.931], [-10.871, 0.602, -4.931], [-4.659, 0.014, -3.138], [-4.659, 3.089, -3.138], [-1.553, 0.014, -3.138], [-1.553, 3.089, -3.138], [-10.871, 0.014, -3.138], [-10.871, 3.089, -3.138], [-7.765, 0.014, -3.138], [-7.765, 3.089, -3.138], [-6.212, 2.501, -2.242], [-6.212, 0.602, -2.242], [-3.106, 2.501, -2.242], [-3.106, 0.602, -2.242], [0.0, 2.501, -2.242], [0.0, 0.602, -2.242], [-9.318, 2.501, -2.242], [-9.318, 0.602, -2.242], [-3.106, 0.014, -0.448], [-3.106, 3.089, -0.448], [0.0, 0.014, -0.448], [0.0, 3.089, -0.448], [-9.318, 0.014, -0.448], [-9.318, 3.089, -0.448], [-6.212, 0.014, -0.448], [-6.212, 3.089, -0.448], [-4.659, 2.501, 0.448], [-4.659, 0.602, 0.448], [-1.553, 2.501, 0.448], [-1.553, 0.602, 0.448], [-10.871, 2.501, 0.448], [-10.871, 0.602, 0.448], [-7.765, 2.501, 0.448], [-7.765, 0.602, 0.448], [-1.553, 0.014, 2.242], [-1.553, 3.089, 2.242], [-10.871, 0.014, 2.242], [-10.871, 3.089, 2.242], [-7.765, 0.014, 2.242], [-7.765, 3.089, 2.242], [-4.659, 0.014, 2.242], [-4.659, 3.089, 2.242], [-3.106, 2.501, 3.138], [-3.106, 0.602, 3.138], [0.0, 2.501, 3.138], [0.0, 0.602, 3.138], [-9.318, 2.501, 3.138], [-9.318, 0.602, 3.138], [-6.212, 2.501, 3.138], [-6.212, 0.602, 3.138], [0.0, 0.014, 4.931], [0.0, 3.089, 4.931], [-9.318, 0.014, 4.931], [-9.318, 3.089, 4.931], [-6.212, 0.014, 4.931], [-6.212, 3.089, 4.931], [-3.106, 0.014, 4.931], [-3.106, 3.089, 4.931], [-1.557, 2.502, 5.82], [-1.556, 0.606, 5.815], [-10.866, 2.501, 5.834], [-10.868, 0.602, 5.827], [-7.766, 2.504, 5.842], [-7.768, 0.603, 5.832], [-4.658, 2.505, 5.833], [-4.656, 0.608, 5.82], [-1.576, 4.991, 7.598], [-4.65, 5.001, 7.613], [-10.858, 4.983, 7.614], [-7.766, 4.992, 7.629], [-1.559, 3.096, 7.609], [-4.651, 3.102, 7.627], [-7.77, 3.09, 7.651], [-10.859, 3.082, 7.646], [-0.009, 0.601, 8.459], [-6.203, 0.62, 8.481], [-0.017, 2.49, 8.486], [-3.105, 0.617, 8.516], [-3.102, 2.514, 8.537], [-6.197, 2.512, 8.536], [-9.324, 0.592, 8.54], [-9.307, 2.49, 8.567], [-0.049, 4.971, 10.208], [-6.184, 5.021, 10.263], [-3.117, 5.03, 10.336], [-3.07, 3.136, 10.325], [-0.023, 3.084, 10.29], [-6.202, 3.123, 10.323], [-9.301, 4.976, 10.346], [-9.311, 3.056, 10.436], [-10.916, 2.405, 11.143], [-7.733, 0.527, 11.169], [-1.545, 2.522, 11.245], [-10.938, 0.538, 11.174], [-1.538, 0.626, 11.208], [-4.667, 0.701, 11.215], [-4.655, 2.616, 11.251], [-7.692, 2.4, 11.301], [-12.339, 0.36, 13.065], [-6.442, 4.988, 13.247], [-3.323, 1.038, 13.318], [-4.308, 3.34, 13.389], [-9.488, 3.911, 13.426], [-7.359, 2.493, 13.488], [-1.25, 2.776, 13.725], [-2.729, 3.516, 13.993], [-5.637, 2.478, 14.074], [-8.511, 1.437, 14.203], [-12.213, 2.972, 14.49], [-8.244, 0.292, 15.481], [-5.22, 1.449, 15.491], [-11.318, 3.976, 15.504], [-2.151, 2.657, 15.472], [-1.252, 0.238, 15.783], [-10.523, 1.578, 15.858], [-4.377, 4.023, 15.871], [-7.416, 2.859, 15.984], [-0.382, 2.796, 16.305], [-9.7, 4.071, 16.259], [-3.501, 1.526, 16.216], [-6.58, 0.368, 16.291], [-12.403, 1.836, 17.788], [-9.338, 3.083, 17.798], [-3.087, 0.58, 17.767], [-6.2, 4.327, 17.844], [-2.24, 3.096, 18.068], [-11.583, 4.369, 18.189], [-5.334, 1.871, 18.209], [-8.467, 0.643, 18.201], [-1.408, 0.684, 18.559], [-10.738, 1.943, 18.595], [-4.494, 4.437, 18.599], [-7.592, 3.176, 18.628], [-1.057, 4.636, 20.07], [-10.358, 0.945, 20.126], [-4.033, 3.485, 20.048], [-7.242, 2.134, 20.14], [-3.245, 1.057, 20.611], [-0.225, 2.17, 20.564], [-6.349, 4.651, 20.545], [-9.477, 3.448, 20.469], [-2.416, 3.628, 20.602], [-11.696, 4.784, 20.9], [-5.592, 2.176, 20.946], [-8.628, 1.016, 20.91]]}}, {"contact_face": "(10-10)", "contact_strains_percent": [-1.2, -4.2], "area_angstrom2": 61.8, "formula": "Al72B46Gd25N72", "electron_barrier_eV": 3.14, "hole_barrier_eV": 2.46, "interface_energy_J_per_m2": 2.13, "k_mesh": [6, 2, 1], "largest_force_eV_per_angstrom": 0.075, "relaxation_settled": true, "thickest_mixed_layer_angstrom": 0.0, "contact_atoms": 71, "contact_atoms_over_3.6_angstrom_from_the_semiconductors": 55, "structure_from_the_learned_potential": {"lattice_angstrom": [[0.0, 4.974, 0.0], [-12.424, 0.0, 0.0], [-0.311, -1.483, 39.255]], "species": ["B", "B", "B", "B", "B", "B", "B", "B", "B", "B", "Gd", "Gd", "Gd", "B", "Gd", "B", "Gd", "B", "Al", "Al", "N", "N", "N", "N", "Al", "Al", "N", "N", "Al", "Al", "Al", "N", "Al", "N", "Al", "Al", "N", "N", "Al", "N", "N", "Al", "N", "N", "Al", "Al", "N", "N", "Al", "Al", "Al", "N", "Al", "N", "Al", "N", "Al", "N", "Al", "N", "Al", "N", "Al", "N", "Al", "N", "Al", "N", "Al", "N", "Al", "N", "Al", "N", "Al", "N", "Al", "N", "Al", "N", "Al", "N", "Al", "N", "Al", "N", "Al", "N", "Al", "N", "Al", "N", "Al", "N", "Al", "N", "Al", "N", "Al", "N", "Al", "N", "Al", "N", "Al", "N", "Al", "N", "Al", "N", "Al", "N", "Al", "N", "Al", "N", "Al", "N", "Al", "N", "Al", "N", "Al", "N", "Al", "N", "Al", "N", "Al", "N", "Al", "Al", "N", "N", "Al", "Al", "N", "N", "Al", "N", "N", "Al", "N", "N", "Al", "Al", "N", "Al", "N", "Al", "Al", "Al", "N", "N", "Al", "Al", "N", "N", "N", "N", "Al", "Al", "B", "Gd", "B", "Gd", "B", "Gd", "Gd", "Gd", "B", "B", "B", "B", "B", "B", "B", "B", "B", "B", "Gd", "Gd", "Gd", "Gd", "Gd", "B", "B", "B", "B", "B", "B", "B", "B", "B", "B", "Gd", "Gd", "Gd", "Gd", "Gd", "B", "B", "B", "B", "B", "B", "B", "B", "B", "B", "Gd", "Gd", "Gd", "Gd", "Gd"], "cartesian_positions_angstrom": [[-4.624, 0.278, -15.993], [-2.112, 2.188, -15.784], [-7.148, 3.371, -15.758], [-9.566, 1.298, -15.712], [-12.122, 4.271, -15.702], [-3.44, 1.128, -15.006], [-5.823, 4.39, -15.004], [-0.922, 3.238, -14.941], [-8.348, 2.335, -14.925], [-10.853, 0.306, -14.787], [-8.294, 4.859, -13.811], [-1.018, 0.74, -13.803], [-3.172, 3.267, -13.477], [-5.384, 4.888, -13.418], [-6.153, 2.32, -13.38], [-3.85, 0.725, -13.36], [-10.872, 2.837, -13.172], [-10.863, 0.343, -13.084], [-6.148, 4.883, -11.261], [-3.148, 0.136, -11.244], [-9.402, 3.1, -11.231], [-12.336, 3.081, -11.223], [-6.24, 3.015, -11.207], [-3.095, 3.2, -11.205], [-12.251, 4.949, -11.14], [-9.505, 4.976, -11.124], [-7.806, 0.563, -10.473], [-1.49, 0.646, -10.451], [-1.516, 2.564, -10.396], [-7.825, 2.485, -10.386], [-4.647, 2.515, -10.333], [-4.68, 0.622, -10.303], [-10.874, 2.502, -10.191], [-10.881, 0.637, -10.102], [-7.772, 4.964, -8.563], [-1.544, 4.996, -8.562], [-7.784, 3.064, -8.57], [-1.539, 3.096, -8.565], [-4.66, 4.985, -8.521], [-4.661, 3.091, -8.534], [-10.87, 3.096, -8.432], [-10.874, 4.976, -8.377], [-3.092, 0.606, -7.657], [-6.231, 0.592, -7.656], [-6.218, 2.496, -7.649], [-3.1, 2.512, -7.647], [-9.283, 0.595, -7.601], [-0.034, 0.607, -7.594], [-0.023, 2.502, -7.597], [-9.298, 2.491, -7.595], [-6.216, 0.012, -5.839], [-6.216, 3.083, -5.85], [-3.101, 0.018, -5.84], [-3.102, 3.088, -5.848], [-0.012, 0.011, -5.805], [-0.006, 3.091, -5.819], [-9.305, 0.008, -5.806], [-9.312, 3.087, -5.82], [-7.765, 2.501, -4.931], [-7.765, 0.602, -4.931], [-4.659, 2.501, -4.931], [-4.659, 0.602, -4.931], [-1.553, 2.501, -4.931], [-1.553, 0.602, -4.931], [-10.871, 2.501, -4.931], [-10.871, 0.602, -4.931], [-4.659, 0.014, -3.138], [-4.659, 3.089, -3.138], [-1.553, 0.014, -3.138], [-1.553, 3.089, -3.138], [-10.871, 0.014, -3.138], [-10.871, 3.089, -3.138], [-7.765, 0.014, -3.138], [-7.765, 3.089, -3.138], [-6.212, 2.501, -2.242], [-6.212, 0.602, -2.242], [-3.106, 2.501, -2.242], [-3.106, 0.602, -2.242], [0.0, 2.501, -2.242], [0.0, 0.602, -2.242], [-9.318, 2.501, -2.242], [-9.318, 0.602, -2.242], [-3.106, 0.014, -0.448], [-3.106, 3.089, -0.448], [0.0, 0.014, -0.448], [0.0, 3.089, -0.448], [-9.318, 0.014, -0.448], [-9.318, 3.089, -0.448], [-6.212, 0.014, -0.448], [-6.212, 3.089, -0.448], [-4.659, 2.501, 0.448], [-4.659, 0.602, 0.448], [-1.553, 2.501, 0.448], [-1.553, 0.602, 0.448], [-10.871, 2.501, 0.448], [-10.871, 0.602, 0.448], [-7.765, 2.501, 0.448], [-7.765, 0.602, 0.448], [-1.553, 0.014, 2.242], [-1.553, 3.089, 2.242], [-10.871, 0.014, 2.242], [-10.871, 3.089, 2.242], [-7.765, 0.014, 2.242], [-7.765, 3.089, 2.242], [-4.659, 0.014, 2.242], [-4.659, 3.089, 2.242], [-3.106, 2.501, 3.138], [-3.106, 0.602, 3.138], [0.0, 2.501, 3.138], [0.0, 0.602, 3.138], [-9.318, 2.501, 3.138], [-9.318, 0.602, 3.138], [-6.212, 2.501, 3.138], [-6.212, 0.602, 3.138], [0.0, 0.014, 4.931], [0.0, 3.089, 4.931], [-9.318, 0.014, 4.931], [-9.318, 3.089, 4.931], [-6.212, 0.014, 4.931], [-6.212, 3.089, 4.931], [-3.106, 0.014, 4.931], [-3.106, 3.089, 4.931], [-1.557, 2.5, 5.839], [-1.557, 0.597, 5.85], [-10.866, 2.505, 5.84], [-10.868, 0.602, 5.848], [-7.777, 2.499, 5.805], [-7.77, 0.605, 5.819], [-4.646, 2.495, 5.806], [-4.654, 0.601, 5.82], [-4.638, 4.979, 7.595], [-7.786, 4.99, 7.598], [-7.796, 3.095, 7.594], [-4.622, 3.083, 7.6], [-10.862, 5.0, 7.647], [-1.557, 4.984, 7.649], [-1.569, 3.08, 7.656], [-10.854, 3.095, 7.657], [-6.213, 2.49, 8.376], [-6.21, 0.611, 8.431], [0.0, 0.606, 8.535], [0.002, 2.501, 8.521], [-9.302, 0.611, 8.566], [-3.123, 0.578, 8.568], [-3.111, 2.478, 8.561], [-9.305, 2.511, 8.562], [-6.218, 3.125, 10.101], [-6.212, 4.99, 10.189], [-0.016, 3.111, 10.303], [-12.407, 5.005, 10.333], [-3.163, 4.973, 10.384], [-9.276, 0.079, 10.397], [-9.25, 3.134, 10.451], [-3.143, 3.051, 10.47], [-4.842, 2.49, 11.121], [-7.587, 2.466, 11.141], [-10.855, 0.715, 11.209], [-1.578, 0.532, 11.205], [-7.672, 0.597, 11.223], [-4.74, 0.614, 11.229], [-10.908, 2.626, 11.243], [-1.486, 2.4, 11.257], [-6.206, 2.833, 13.082], [-6.205, 0.354, 13.165], [-11.612, 3.218, 13.363], [-1.485, 4.811, 13.378], [-0.721, 2.407, 13.413], [-10.934, 0.792, 13.482], [-8.779, 3.233, 13.8], [-3.628, 2.382, 13.802], [-6.194, 2.803, 14.784], [-3.686, 4.828, 14.92], [-8.685, 0.76, 14.944], [-1.157, 1.908, 14.998], [-11.194, 3.622, 15.005], [-7.465, 1.795, 15.701], [-4.909, 3.794, 15.707], [-2.484, 0.89, 15.752], [-9.873, 4.682, 15.786], [-12.382, 2.771, 15.989], [-7.399, 4.283, 16.672], [-4.962, 1.306, 16.658], [-12.39, 0.291, 16.716], [-9.911, 2.226, 16.751], [-2.439, 3.352, 16.72], [-7.429, 1.796, 17.713], [-4.936, 3.791, 17.697], [-12.388, 2.777, 17.802], [-9.898, 4.737, 17.757], [-2.46, 0.838, 17.735], [-8.663, 0.79, 18.645], [-6.189, 2.792, 18.609], [-1.216, 1.792, 18.687], [-11.139, 3.772, 18.7], [-3.699, 4.792, 18.621], [-8.664, 3.289, 19.631], [-6.181, 0.313, 19.598], [-1.204, 4.278, 19.637], [-11.149, 1.287, 19.655], [-3.703, 2.294, 19.599], [-8.667, 0.809, 20.621], [-6.192, 2.797, 20.557], [-1.211, 1.778, 20.623], [-11.144, 3.78, 20.645], [-3.693, 4.776, 20.559], [-9.901, 4.782, 21.549], [-7.435, 1.835, 21.503], [-2.449, 0.759, 21.511], [-12.396, 2.786, 21.549], [-4.944, 3.779, 21.448], [-9.932, 2.301, 22.586], [-7.412, 4.35, 22.526], [-2.461, 3.224, 22.506], [-12.37, 0.303, 22.584], [-4.942, 1.292, 22.533]]}, "structure_relaxed_in_r2scan": {"lattice_angstrom": [[0.0, 4.974, 0.0], [-12.424, 0.0, 0.0], [-0.311, -1.478, 39.403]], "species": ["B", "B", "B", "B", "B", "B", "B", "B", "B", "B", "Gd", "Gd", "Gd", "B", "Gd", "B", "Gd", "B", "Al", "Al", "N", "N", "N", "N", "Al", "Al", "N", "N", "Al", "Al", "Al", "N", "Al", "N", "Al", "Al", "N", "N", "Al", "N", "N", "Al", "N", "N", "Al", "Al", "N", "N", "Al", "Al", "Al", "N", "Al", "N", "Al", "N", "Al", "N", "Al", "N", "Al", "N", "Al", "N", "Al", "N", "Al", "N", "Al", "N", "Al", "N", "Al", "N", "Al", "N", "Al", "N", "Al", "N", "Al", "N", "Al", "N", "Al", "N", "Al", "N", "Al", "N", "Al", "N", "Al", "N", "Al", "N", "Al", "N", "Al", "N", "Al", "N", "Al", "N", "Al", "N", "Al", "N", "Al", "N", "Al", "N", "Al", "N", "Al", "N", "Al", "N", "Al", "N", "Al", "N", "Al", "N", "Al", "N", "Al", "N", "Al", "N", "Al", "Al", "N", "N", "Al", "Al", "N", "N", "Al", "N", "N", "Al", "N", "N", "Al", "Al", "N", "Al", "N", "Al", "Al", "Al", "N", "N", "Al", "Al", "N", "N", "N", "N", "Al", "Al", "B", "Gd", "B", "Gd", "B", "Gd", "Gd", "Gd", "B", "B", "B", "B", "B", "B", "B", "B", "B", "B", "Gd", "Gd", "Gd", "Gd", "Gd", "B", "B", "B", "B", "B", "B", "B", "B", "B", "B", "Gd", "Gd", "Gd", "Gd", "Gd", "B", "B", "B", "B", "B", "B", "B", "B", "B", "B", "Gd", "Gd", "Gd", "Gd", "Gd"], "cartesian_positions_angstrom": [[-4.61, 0.243, -16.031], [-2.119, 2.187, -15.853], [-7.157, 3.35, -15.809], [-9.531, 1.258, -15.76], [-12.148, 4.283, -15.735], [-3.465, 1.142, -15.048], [-5.791, 4.352, -15.046], [-0.928, 3.243, -15.0], [-8.336, 2.305, -14.991], [-10.85, 0.29, -14.821], [-8.262, 4.845, -13.831], [-1.064, 0.762, -13.827], [-3.197, 3.318, -13.587], [-5.414, 4.901, -13.449], [-6.145, 2.308, -13.452], [-3.873, 0.737, -13.402], [-10.88, 2.809, -13.165], [-10.863, 0.323, -13.123], [-6.166, 4.891, -11.243], [-3.144, 0.104, -11.228], [-9.397, 3.105, -11.203], [-12.33, 3.087, -11.192], [-6.234, 3.029, -11.198], [-3.094, 3.182, -11.22], [-12.26, 4.953, -11.143], [-9.487, 4.974, -11.116], [-7.806, 0.574, -10.438], [-1.496, 0.642, -10.436], [-1.519, 2.563, -10.408], [-7.814, 2.492, -10.39], [-4.646, 2.52, -10.35], [-4.676, 0.623, -10.3], [-10.87, 2.51, -10.182], [-10.878, 0.642, -10.107], [-7.772, 4.973, -8.566], [-1.543, 5.0, -8.571], [-7.779, 3.072, -8.555], [-1.542, 3.099, -8.56], [-4.658, 4.986, -8.528], [-4.658, 3.093, -8.532], [-10.868, 3.103, -8.417], [-10.872, 4.984, -8.387], [-3.093, 0.61, -7.653], [-6.225, 0.596, -7.65], [-6.215, 2.5, -7.654], [-3.1, 2.515, -7.653], [-9.284, 0.601, -7.594], [-0.033, 0.611, -7.592], [-0.025, 2.507, -7.603], [-9.296, 2.497, -7.597], [-6.216, 0.014, -5.844], [-6.214, 3.084, -5.843], [-3.101, 0.018, -5.846], [-3.103, 3.089, -5.842], [-0.012, 0.013, -5.812], [-0.006, 3.093, -5.812], [-9.306, 0.01, -5.811], [-9.312, 3.09, -5.81], [-7.765, 2.501, -4.931], [-7.765, 0.602, -4.931], [-4.659, 2.501, -4.931], [-4.659, 0.602, -4.931], [-1.553, 2.501, -4.931], [-1.553, 0.602, -4.931], [-10.871, 2.501, -4.931], [-10.871, 0.602, -4.931], [-4.659, 0.014, -3.138], [-4.659, 3.089, -3.138], [-1.553, 0.014, -3.138], [-1.553, 3.089, -3.138], [-10.871, 0.014, -3.138], [-10.871, 3.089, -3.138], [-7.765, 0.014, -3.138], [-7.765, 3.089, -3.138], [-6.212, 2.501, -2.242], [-6.212, 0.602, -2.242], [-3.106, 2.501, -2.242], [-3.106, 0.602, -2.242], [0.0, 2.501, -2.242], [0.0, 0.602, -2.242], [-9.318, 2.501, -2.242], [-9.318, 0.602, -2.242], [-3.106, 0.014, -0.448], [-3.106, 3.089, -0.448], [0.0, 0.014, -0.448], [0.0, 3.089, -0.448], [-9.318, 0.014, -0.448], [-9.318, 3.089, -0.448], [-6.212, 0.014, -0.448], [-6.212, 3.089, -0.448], [-4.659, 2.501, 0.448], [-4.659, 0.602, 0.448], [-1.553, 2.501, 0.448], [-1.553, 0.602, 0.448], [-10.871, 2.501, 0.448], [-10.871, 0.602, 0.448], [-7.765, 2.501, 0.448], [-7.765, 0.602, 0.448], [-1.553, 0.014, 2.242], [-1.553, 3.089, 2.242], [-10.871, 0.014, 2.242], [-10.871, 3.089, 2.242], [-7.765, 0.014, 2.242], [-7.765, 3.089, 2.242], [-4.659, 0.014, 2.242], [-4.659, 3.089, 2.242], [-3.106, 2.501, 3.138], [-3.106, 0.602, 3.138], [0.0, 2.501, 3.138], [0.0, 0.602, 3.138], [-9.318, 2.501, 3.138], [-9.318, 0.602, 3.138], [-6.212, 2.501, 3.138], [-6.212, 0.602, 3.138], [0.0, 0.014, 4.931], [0.0, 3.089, 4.931], [-9.318, 0.014, 4.931], [-9.318, 3.089, 4.931], [-6.212, 0.014, 4.931], [-6.212, 3.089, 4.931], [-3.106, 0.014, 4.931], [-3.106, 3.089, 4.931], [-1.557, 2.501, 5.843], [-1.556, 0.599, 5.842], [-10.866, 2.505, 5.844], [-10.868, 0.603, 5.84], [-7.777, 2.5, 5.81], [-7.77, 0.607, 5.81], [-4.647, 2.498, 5.81], [-4.653, 0.604, 5.809], [-4.636, 4.985, 7.594], [-7.788, 4.994, 7.6], [-7.797, 3.099, 7.588], [-4.623, 3.09, 7.591], [-10.864, 5.002, 7.65], [-1.556, 4.988, 7.652], [-1.566, 3.084, 7.647], [-10.857, 3.097, 7.65], [-6.213, 2.498, 8.382], [-6.208, 0.618, 8.412], [0.002, 0.609, 8.527], [0.001, 2.501, 8.522], [-9.305, 0.614, 8.554], [-3.119, 0.586, 8.553], [-3.112, 2.486, 8.563], [-9.306, 2.515, 8.566], [-6.218, 3.132, 10.099], [-6.209, 4.999, 10.177], [-0.016, 3.114, 10.292], [-12.409, 5.01, 10.344], [-3.153, 4.981, 10.386], [-9.281, 0.077, 10.401], [-9.258, 3.131, 10.429], [-3.146, 3.064, 10.435], [-4.829, 2.49, 11.11], [-7.6, 2.468, 11.135], [-10.856, 0.7, 11.208], [-1.573, 0.547, 11.194], [-7.67, 0.602, 11.186], [-4.737, 0.622, 11.197], [-10.907, 2.594, 11.218], [-1.504, 2.41, 11.236], [-6.202, 2.814, 13.111], [-6.212, 0.325, 13.159], [-11.637, 3.228, 13.383], [-1.482, 4.794, 13.447], [-0.755, 2.418, 13.437], [-10.96, 0.835, 13.571], [-8.822, 3.249, 13.814], [-3.596, 2.356, 13.813], [-6.198, 2.788, 14.806], [-3.686, 4.805, 14.971], [-8.7, 0.772, 14.982], [-1.135, 1.872, 15.03], [-11.236, 3.637, 15.028], [-7.496, 1.811, 15.734], [-4.881, 3.757, 15.732], [-2.491, 0.869, 15.8], [-9.875, 4.683, 15.831], [-12.381, 2.743, 16.013], [-7.39, 4.281, 16.71], [-4.982, 1.283, 16.705], [-12.407, 0.276, 16.786], [-9.92, 2.217, 16.792], [-2.446, 3.337, 16.766], [-7.443, 1.808, 17.778], [-4.924, 3.749, 17.78], [-12.388, 2.756, 17.849], [-9.896, 4.718, 17.808], [-2.467, 0.824, 17.793], [-8.664, 0.776, 18.684], [-6.189, 2.777, 18.646], [-1.215, 1.771, 18.717], [-11.146, 3.771, 18.71], [-3.708, 4.795, 18.665], [-8.669, 3.274, 19.692], [-6.183, 0.29, 19.667], [-1.215, 4.254, 19.684], [-11.15, 1.28, 19.721], [-3.698, 2.289, 19.683], [-8.672, 0.8, 20.705], [-6.195, 2.779, 20.669], [-1.21, 1.752, 20.706], [-11.151, 3.775, 20.737], [-3.699, 4.773, 20.664], [-9.888, 4.746, 21.612], [-7.442, 1.825, 21.568], [-2.45, 0.746, 21.587], [-12.406, 2.803, 21.591], [-4.941, 3.766, 21.532], [-9.95, 2.282, 22.676], [-7.406, 4.33, 22.612], [-2.458, 3.21, 22.592], [-12.358, 0.302, 22.676], [-4.963, 1.273, 22.598]]}}], "notes_on_the_results": {"notes": ["the search could add or remove atoms at the chemical potentials given, as if from a reservoir, and the interface energy includes what that gained; had the two crystals been their only source, with pure elements left over, the same cells would give 1.88 J/m², or less if those elements reacted in turn"]}, "run_times": ["structure search with the learned potential PET-MAD, 3 runs (215 to 216 atoms): 533 to 1,068 s each on 16 vCPUs (AMD EPYC, Intel Xeon).", "r²SCAN relaxation in our DFT code, 3 runs (215 to 216 atoms): 1,353 to 2,037 s each on 16 vCPUs (AMD EPYC, Intel Xeon).", "r²SCAN single point in our DFT code, 3 runs (215 to 216 atoms): 422 to 1,218 s each on 16 vCPUs (AMD EPYC, Intel Xeon)."]}